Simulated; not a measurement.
{"material": "amorphous Si₀.₈In₀.₂O₁.₉ on 4H-SiC", "family": "amorphous insulators on GaN and silicon carbide", "design": {"channel": "4H-SiC", "host": "Si", "guest": "In", "share": 0.2, "nitrogen": 0}, "what": "one periodic stack of amorphous Si₀.₈In₀.₂O₁.₉ and 4H-SiC(0001), with two interfaces", "formula": "In8C120H24O88Si152", "method": "Quenched from the melt with the learned potential PET-MAD, and partly relaxed in r²SCAN with the channel's inner planes held. The barriers use this stack's line-up, HSE06 edges for the channel, and dielectric-dependent PBE0 edges for the vibrating glass. The channel is two mirrored halves, whose backs are capped with hydrogen and face each other across a gap.", "check_against_measurements": {"summary": "Barriers for holes were compared with 18 photoemission values from three groups, mostly of simple oxides on GaN. A change of insulator within one group's values was 0.63 eV off, against 1.03 eV for predicting no change, but among the metal oxides alone it was hardly better than predicting no change. Barriers for electrons failed the same check (1.6 eV off, no better than no change), and oxynitrides, the interface's own dipole and the other properties are unchecked.", "properties": {"barrier for holes": {"bar": "missed, with an error in a change of 0.63 eV, where 0.5 was allowed and predicting no change gives 1.03", "least_change_taken_as_resolved": "0.65 eV"}}, "failed": {"barrier for electrons": "an error in a change of 1.63 eV, against a bar of 0.50 and 1.60 for predicting no change"}}, "known_limit": "Against 12 measured cases on GaN and SiC, ten of this method's conduction edges were within about 0.8 eV, as often high as low. MgO's was about 3 eV too low, and that of an oxide of Al and Ti 1.5 eV too high. So a change in the barrier for electrons between insulators was no better than predicting none.", "caveats": ["By our own rule, a cell is partly crystallised if its cations' strongest Bragg peak is over half a perfect crystal's. Glassy ones have 0.15 to 0.4 of it, and some lie between.", "The hybrid's gaps of these glasses can miss those of real films by about 2 eV either way. Silica's is 9.9 eV against a measured 8.9 (Afanas'ev and Stesmans, 2000), and MgO's barriers on GaN are 2.3 eV for holes and 0.1 for electrons, against a measured 1.2 and 2.8 (Supardan and colleagues, 2019)."], "against_photoemission": "This very pair wasn't compared. In the check's SiO₂ on 4H-SiC, the insulator's conduction edge over the channel's valence edge is 0.13 eV above one group's measured value, and the barrier for holes is 0.88 eV above one group's measured value. This design may miss by another amount.", "quench_ps": 13.8, "partly_crystallised": false, "strongest_bragg_peak_of_the_cations": 0.227, "barriers_ev": {"electrons": 0.998, "holes": 2.957}, "r2scan_gap_at_one_k_point_ev": 1.249, "largest_force_left_ev_angstrom": 0.126, "structure_from_learned_potential": {"lattice_angstrom": [[9.228, 5.328, 0.0], [-9.228, 5.328, 0.0], [0.0, 0.0, 47.152]], "sites_fractional": [["Si", 0.0011, 0.502, 0.5807], ["Si", 0.1721, 0.8391, 0.58], ["Si", 0.9962, 0.0019, 0.5811], ["Si", 0.1691, 0.3377, 0.5817], ["Si", 0.3348, 0.6683, 0.5822], ["Si", 0.3349, 0.1663, 0.5815], ["Si", 0.5031, 0.5021, 0.5818], ["Si", 0.6674, 0.835, 0.5798], ["Si", 0.5002, 0.0014, 0.5806], ["Si", 0.6657, 0.3357, 0.5846], ["Si", 0.8458, 0.6766, 0.5836], ["Si", 0.8326, 0.1663, 0.5807], ["C", 0.1684, 0.669, 0.5681], ["C", 0.3365, 0.0032, 0.5663], ["C", 0.1672, 0.1684, 0.5692], ["C", 0.3355, 0.5025, 0.568], ["C", 0.5004, 0.8345, 0.5678], ["C", 0.5012, 0.3339, 0.5689], ["C", 0.6732, 0.6698, 0.5689], ["C", 0.8324, 0.0016, 0.5663], ["C", 0.6676, 0.1709, 0.5691], ["C", 0.8324, 0.5026, 0.5697], ["C", 0.0047, 0.8395, 0.5678], ["C", 0.0003, 0.3339, 0.5681], ["Si", 0.1672, 0.667, 0.5279], ["Si", 0.3339, 0.0006, 0.5272], ["Si", 0.1669, 0.1669, 0.5283], ["Si", 0.3336, 0.5004, 0.5281], ["Si", 0.4998, 0.8333, 0.5278], ["Si", 0.5005, 0.3332, 0.5285], ["Si", 0.6683, 0.6671, 0.5284], ["Si", 0.833, 0.0001, 0.5272], ["Si", 0.6666, 0.1679, 0.5283], ["Si", 0.8322, 0.5003, 0.5287], ["Si", 0.0003, 0.8342, 0.5278], ["Si", 0.0001, 0.3333, 0.5279], ["C", 0.1667, 0.5, 0.5146], ["C", 0.3333, 0.8333, 0.5146], ["C", 0.1667, 1.0, 0.5146], ["C", 0.3333, 0.3333, 0.5146], ["C", 0.5, 0.6667, 0.5146], ["C", 0.5, 0.1667, 0.5146], ["C", 0.6667, 0.5, 0.5146], ["C", 0.8333, 0.8333, 0.5146], ["C", 0.6667, 1.0, 0.5146], ["C", 0.8333, 0.3333, 0.5146], ["C", 0.0, 0.6667, 0.5146], ["C", 0.0, 0.1667, 0.5146], ["Si", 0.1667, 0.5, 0.4744], ["Si", 0.3333, 0.8333, 0.4744], ["Si", 0.1667, 1.0, 0.4744], ["Si", 0.3333, 0.3333, 0.4744], ["Si", 0.5, 0.6667, 0.4744], ["Si", 0.5, 0.1667, 0.4744], ["Si", 0.6667, 0.5, 0.4744], ["Si", 0.8333, 0.8333, 0.4744], ["Si", 0.6667, 1.0, 0.4744], ["Si", 0.8333, 0.3333, 0.4744], ["Si", 0.0, 0.6667, 0.4744], ["Si", 0.0, 0.1667, 0.4744], ["C", 0.1667, 0.6667, 0.461], ["C", 0.3333, 0.0, 0.461], ["C", 0.1667, 0.1667, 0.461], ["C", 0.3333, 0.5, 0.461], ["C", 0.5, 0.8333, 0.461], ["C", 0.5, 0.3333, 0.461], ["C", 0.6667, 0.6667, 0.461], ["C", 0.8333, 0.0, 0.461], ["C", 0.6667, 0.1667, 0.461], ["C", 0.8333, 0.5, 0.461], ["C", 0.0, 0.8333, 0.461], ["C", 0.0, 0.3333, 0.461], ["Si", 0.1667, 0.6667, 0.421], ["Si", 0.3333, 0.0, 0.421], ["Si", 0.1667, 0.1667, 0.421], ["Si", 0.3333, 0.5, 0.421], ["Si", 0.5, 0.8333, 0.421], ["Si", 0.5, 0.3333, 0.421], ["Si", 0.6667, 0.6667, 0.421], ["Si", 0.8333, 0.0, 0.421], ["Si", 0.6667, 0.1667, 0.421], ["Si", 0.8333, 0.5, 0.421], ["Si", 0.0, 0.8333, 0.421], ["Si", 0.0, 0.3333, 0.421], ["C", 1.0, 0.5, 0.4078], ["C", 0.1667, 0.8333, 0.4078], ["C", 0.0, 0.0, 0.4078], ["C", 0.1667, 0.3333, 0.4078], ["C", 0.3333, 0.6667, 0.4078], ["C", 0.3333, 0.1667, 0.4078], ["C", 0.5, 0.5, 0.4078], ["C", 0.6667, 0.8333, 0.4078], ["C", 0.5, 1.0, 0.4078], ["C", 0.6667, 0.3333, 0.4078], ["C", 0.8333, 0.6667, 0.4078], ["C", 0.8333, 0.1667, 0.4078], ["Si", 1.0, 0.5, 0.3676], ["Si", 0.1667, 0.8333, 0.3676], ["Si", 0.0, 0.0, 0.3676], ["Si", 0.1667, 0.3333, 0.3676], ["Si", 0.3333, 0.6667, 0.3676], ["Si", 0.3333, 0.1667, 0.3676], ["Si", 0.5, 0.5, 0.3676], ["Si", 0.6667, 0.8333, 0.3676], ["Si", 0.5, 1.0, 0.3676], ["Si", 0.6667, 0.3333, 0.3676], ["Si", 0.8333, 0.6667, 0.3676], ["Si", 0.8333, 0.1667, 0.3676], ["C", 0.1667, 0.6667, 0.3542], ["C", 0.3333, 0.0, 0.3542], ["C", 0.1667, 0.1667, 0.3542], ["C", 0.3333, 0.5, 0.3542], ["C", 0.5, 0.8333, 0.3542], ["C", 0.5, 0.3333, 0.3542], ["C", 0.6667, 0.6667, 0.3542], ["C", 0.8333, 0.0, 0.3542], ["C", 0.6667, 0.1667, 0.3542], ["C", 0.8333, 0.5, 0.3542], ["C", 0.0, 0.8333, 0.3542], ["C", 0.0, 0.3333, 0.3542], ["H", 0.1667, 0.6667, 0.3315], ["H", 0.3333, 0.0, 0.3315], ["H", 0.1667, 0.1667, 0.3315], ["H", 0.3333, 0.5, 0.3315], ["H", 0.5, 0.8333, 0.3315], ["H", 0.5, 0.3333, 0.3315], ["H", 0.6667, 0.6667, 0.3315], ["H", 0.8333, 0.0, 0.3315], ["H", 0.6667, 0.1667, 0.3315], ["H", 0.8333, 0.5, 0.3315], ["H", 0.0, 0.8333, 0.3315], ["H", 0.0, 0.3333, 0.3315], ["Si", 0.9995, 0.5064, 0.9991], ["Si", 0.1664, 0.8377, 0.9995], ["Si", 0.0022, 0.0056, 0.9991], ["Si", 0.163, 0.3332, 0.0009], ["Si", 0.329, 0.6692, 0.0014], ["Si", 0.3285, 0.1653, 0.0009], ["Si", 0.4959, 0.5019, 0.9996], ["Si", 0.6597, 0.8314, 0.0007], ["Si", 0.4908, 0.0024, 0.9986], ["Si", 0.677, 0.3453, 0.9971], ["Si", 0.8321, 0.6698, 0.9989], ["Si", 0.8297, 0.1688, 0.0064], ["C", 0.1653, 0.6709, 0.0135], ["C", 0.3309, 0.002, 0.0146], ["C", 0.1649, 0.1693, 0.0142], ["C", 0.3294, 0.5004, 0.0136], ["C", 0.4973, 0.8388, 0.0134], ["C", 0.5007, 0.3358, 0.0109], ["C", 0.6632, 0.6671, 0.0134], ["C", 0.8307, 0.0001, 0.0122], ["C", 0.6621, 0.1687, 0.0117], ["C", 0.8352, 0.5062, 0.0139], ["C", 0.9994, 0.8383, 0.0123], ["C", 0.9971, 0.3356, 0.0134], ["Si", 0.1661, 0.6679, 0.0533], ["Si", 0.3327, 0.9997, 0.0538], ["Si", 0.1667, 0.1667, 0.0537], ["Si", 0.333, 0.4998, 0.0536], ["Si", 0.499, 0.8344, 0.0534], ["Si", 0.5009, 0.3346, 0.0524], ["Si", 0.6658, 0.6659, 0.0533], ["Si", 0.833, 0.9993, 0.0537], ["Si", 0.6652, 0.1672, 0.0534], ["Si", 0.8337, 0.5016, 0.0531], ["Si", 0.0003, 0.8341, 0.0528], ["Si", 0.9997, 0.3343, 0.054], ["C", 0.1667, 0.5, 0.0666], ["C", 0.3333, 0.8333, 0.0666], ["C", 0.1667, 1.0, 0.0666], ["C", 0.3333, 0.3333, 0.0666], ["C", 0.5, 0.6667, 0.0666], ["C", 0.5, 0.1667, 0.0666], ["C", 0.6667, 0.5, 0.0666], ["C", 0.8333, 0.8333, 0.0666], ["C", 0.6667, 1.0, 0.0666], ["C", 0.8333, 0.3333, 0.0666], ["C", 0.0, 0.6667, 0.0666], ["C", 0.0, 0.1667, 0.0666], ["Si", 0.1667, 0.5, 0.1068], ["Si", 0.3333, 0.8333, 0.1068], ["Si", 0.1667, 1.0, 0.1068], ["Si", 0.3333, 0.3333, 0.1068], ["Si", 0.5, 0.6667, 0.1068], ["Si", 0.5, 0.1667, 0.1068], ["Si", 0.6667, 0.5, 0.1068], ["Si", 0.8333, 0.8333, 0.1068], ["Si", 0.6667, 1.0, 0.1068], ["Si", 0.8333, 0.3333, 0.1068], ["Si", 0.0, 0.6667, 0.1068], ["Si", 0.0, 0.1667, 0.1068], ["C", 0.1667, 0.6667, 0.1202], ["C", 0.3333, 0.0, 0.1202], ["C", 0.1667, 0.1667, 0.1202], ["C", 0.3333, 0.5, 0.1202], ["C", 0.5, 0.8333, 0.1202], ["C", 0.5, 0.3333, 0.1202], ["C", 0.6667, 0.6667, 0.1202], ["C", 0.8333, 0.0, 0.1202], ["C", 0.6667, 0.1667, 0.1202], ["C", 0.8333, 0.5, 0.1202], ["C", 0.0, 0.8333, 0.1202], ["C", 0.0, 0.3333, 0.1202], ["Si", 0.1667, 0.6667, 0.1602], ["Si", 0.3333, 0.0, 0.1602], ["Si", 0.1667, 0.1667, 0.1602], ["Si", 0.3333, 0.5, 0.1602], ["Si", 0.5, 0.8333, 0.1602], ["Si", 0.5, 0.3333, 0.1602], ["Si", 0.6667, 0.6667, 0.1602], ["Si", 0.8333, 0.0, 0.1602], ["Si", 0.6667, 0.1667, 0.1602], ["Si", 0.8333, 0.5, 0.1602], ["Si", 0.0, 0.8333, 0.1602], ["Si", 0.0, 0.3333, 0.1602], ["C", 1.0, 0.5, 0.1734], ["C", 0.1667, 0.8333, 0.1734], ["C", 0.0, 0.0, 0.1734], ["C", 0.1667, 0.3333, 0.1734], ["C", 0.3333, 0.6667, 0.1734], ["C", 0.3333, 0.1667, 0.1734], ["C", 0.5, 0.5, 0.1734], ["C", 0.6667, 0.8333, 0.1734], ["C", 0.5, 1.0, 0.1734], ["C", 0.6667, 0.3333, 0.1734], ["C", 0.8333, 0.6667, 0.1734], ["C", 0.8333, 0.1667, 0.1734], ["Si", 1.0, 0.5, 0.2136], ["Si", 0.1667, 0.8333, 0.2136], ["Si", 0.0, 0.0, 0.2136], ["Si", 0.1667, 0.3333, 0.2136], ["Si", 0.3333, 0.6667, 0.2136], ["Si", 0.3333, 0.1667, 0.2136], ["Si", 0.5, 0.5, 0.2136], ["Si", 0.6667, 0.8333, 0.2136], ["Si", 0.5, 1.0, 0.2136], ["Si", 0.6667, 0.3333, 0.2136], ["Si", 0.8333, 0.6667, 0.2136], ["Si", 0.8333, 0.1667, 0.2136], ["C", 0.1667, 0.6667, 0.227], ["C", 0.3333, 0.0, 0.227], ["C", 0.1667, 0.1667, 0.227], ["C", 0.3333, 0.5, 0.227], ["C", 0.5, 0.8333, 0.227], ["C", 0.5, 0.3333, 0.227], ["C", 0.6667, 0.6667, 0.227], ["C", 0.8333, 0.0, 0.227], ["C", 0.6667, 0.1667, 0.227], ["C", 0.8333, 0.5, 0.227], ["C", 0.0, 0.8333, 0.227], ["C", 0.0, 0.3333, 0.227], ["H", 0.1667, 0.6667, 0.2497], ["H", 0.3333, 0.0, 0.2497], ["H", 0.1667, 0.1667, 0.2497], ["H", 0.3333, 0.5, 0.2497], ["H", 0.5, 0.8333, 0.2497], ["H", 0.5, 0.3333, 0.2497], ["H", 0.6667, 0.6667, 0.2497], ["H", 0.8333, 0.0, 0.2497], ["H", 0.6667, 0.1667, 0.2497], ["H", 0.8333, 0.5, 0.2497], ["H", 0.0, 0.8333, 0.2497], ["H", 0.0, 0.3333, 0.2497], ["O", 0.8013, 0.1026, 0.8121], ["Si", 0.0096, 0.5229, 0.6482], ["O", 0.5105, 0.787, 0.8693], ["O", 0.6769, 0.5489, 0.8474], ["O", 0.4152, 0.4321, 0.717], ["O", 0.4958, 0.2732, 0.9318], ["O", 0.7525, 0.4852, 0.7643], ["Si", 0.5995, 0.2785, 0.9069], ["Si", 0.0619, 0.5793, 0.8848], ["O", 0.8465, 0.1344, 0.8812], ["Si", 0.2047, 0.0835, 0.8266], ["O", 0.481, 0.5201, 0.9639], ["Si", 0.7742, 0.1077, 0.9124], ["O", 0.7886, 0.9766, 0.662], ["Si", 0.1495, 0.3466, 0.6498], ["O", 0.0088, 0.4897, 0.7477], ["Si", 0.9016, 0.2891, 0.8662], ["O", 0.9854, 0.406, 0.8914], ["Si", 0.2195, 0.9964, 0.6826], ["Si", 0.7006, 0.7273, 0.7414], ["Si", 0.3542, 0.7716, 0.8643], ["O", 0.1382, 0.303, 0.7116], ["O", 0.0018, 0.4992, 0.6146], ["Si", 0.6327, 0.5418, 0.88], ["O", 0.6168, 0.203, 0.6728], ["Si", 0.6513, 0.0736, 0.7954], ["O", 0.3375, 0.6712, 0.6166], ["O", 0.0312, 0.1902, 0.6605], ["O", 0.8392, 0.8124, 0.7612], ["O", 0.3508, 0.917, 0.8701], ["O", 0.7041, 0.455, 0.8991], ["O", 0.7146, 0.3602, 0.9644], ["In", 0.0291, 0.9289, 0.7388], ["O", 0.6351, 0.8103, 0.9663], ["O", 0.5902, 0.03, 0.719], ["O", 0.2316, 0.0816, 0.8613], ["In", 0.8741, 0.542, 0.9402], ["O", 0.025, 0.7273, 0.7513], ["Si", 0.32, 0.2435, 0.7736], ["O", 0.1859, 0.8589, 0.9649], ["O", 0.3362, 0.1426, 0.6162], ["O", 0.3048, 0.6002, 0.7367], ["O", 0.0083, 0.6535, 0.9071], ["O", 0.0246, 0.3073, 0.8426], ["O", 0.679, 0.2278, 0.7822], ["O", 0.3419, 0.9919, 0.6624], ["O", 0.6981, 0.711, 0.8911], ["O", 0.6754, 0.8487, 0.6151], ["Si", 0.3357, 0.0495, 0.8821], ["Si", 0.0491, 0.1763, 0.9456], ["In", 0.8142, 0.4926, 0.8327], ["O", 0.9576, 0.0125, 0.7069], ["O", 0.8235, 0.1407, 0.6154], ["O", 0.4752, 0.2705, 0.7612], ["Si", 0.6841, 0.988, 0.7412], ["O", 0.5105, 0.5038, 0.6156], ["In", 0.2166, 0.733, 0.737], ["O", 0.6914, 0.2978, 0.7256], ["O", 0.8315, 0.7233, 0.668], ["O", 0.5645, 0.6663, 0.6775], ["O", 0.4617, 0.4578, 0.8861], ["O", 0.8924, 0.1607, 0.9382], ["O", 0.3052, 0.7394, 0.8301], ["O", 0.1936, 0.8606, 0.6145], ["O", 0.3071, 0.3895, 0.7675], ["Si", 0.6422, 0.3138, 0.7573], ["O", 0.4988, 0.0053, 0.8141], ["O", 0.1198, 0.4745, 0.6602], ["Si", 0.5957, 0.7799, 0.8972], ["O", 0.89, 0.7039, 0.6175], ["O", 0.006, 0.0313, 0.9648], ["O", 0.1696, 0.3435, 0.6161], ["O", 0.2913, 0.0063, 0.916], ["In", 0.122, 0.5314, 0.8149], ["O", 0.5514, 0.6198, 0.7582], ["Si", 0.4873, 0.6744, 0.9537], ["O", 0.4812, 0.9994, 0.6153], ["Si", 0.2815, 0.3171, 0.6976], ["O", 0.0258, 0.5891, 0.8511], ["O", 0.9607, 0.9939, 0.6154], ["O", 0.0561, 0.3263, 0.7921], ["Si", 0.6816, 0.3531, 0.6544], ["O", 0.1478, 0.3177, 0.9664], ["O", 0.2745, 0.1622, 0.6927], ["In", 0.468, 0.6306, 0.641], ["O", 0.2372, 0.6419, 0.8837], ["O", 0.0817, 0.9339, 0.6606], ["O", 0.6718, 0.934, 0.9134], ["O", 0.6924, 0.2009, 0.9151], ["O", 0.8414, 0.1176, 0.7508], ["O", 0.83, 0.674, 0.9651], ["Si", 0.3298, 0.882, 0.8075], ["O", 0.494, 0.1931, 0.8804], ["Si", 0.3951, 0.5202, 0.7438], ["Si", 0.3173, 0.0078, 0.9501], ["O", 0.1908, 0.8997, 0.7117], ["O", 0.3028, 0.3913, 0.6655], ["O", 0.6593, 0.3319, 0.6198], ["O", 0.8518, 0.4239, 0.6611], ["O", 0.4646, 0.0111, 0.9639], ["O", 0.669, 0.8464, 0.7264], ["O", 0.3458, 0.6714, 0.9669], ["O", 0.3028, 0.1372, 0.9667], ["Si", 0.6846, 0.1816, 0.702], ["O", 0.1801, 0.1068, 0.7609], ["O", 0.6, 0.9478, 0.7717], ["O", 0.0519, 0.0895, 0.8215], ["O", 0.7755, 0.3033, 0.8509], ["O", 0.9555, 0.5572, 0.7984], ["O", 0.2803, 0.7875, 0.7795], ["Si", 0.9705, 0.7698, 0.6489], ["O", 0.3235, 0.2224, 0.8085], ["O", 0.7201, 0.6315, 0.7164], ["O", 0.0163, 0.5139, 0.9657], ["O", 0.842, 0.1924, 0.6964], ["O", 0.0574, 0.6853, 0.6575], ["O", 0.1504, 0.2072, 0.9186], ["In", 0.0288, 0.3065, 0.7458], ["Si", 0.9786, 0.1908, 0.8152], ["Si", 0.911, 0.0924, 0.6847], ["O", 0.6248, 0.4526, 0.6692], ["Si", 0.3391, 0.999, 0.6284], ["O", 0.4743, 0.6713, 0.9203], ["Si", 0.68, 0.6141, 0.683], ["Si", 0.9287, 0.5654, 0.7637], ["O", 0.2203, 0.9436, 0.8158], ["Si", 0.8179, 0.9956, 0.6288], ["In", 0.3627, 0.3506, 0.9219]]}, "structure_after_r2scan": {"lattice_angstrom": [[9.228, 5.328, 0.0], [-9.228, 5.328, 0.0], [0.0, 0.0, 47.152]], "sites_fractional": [["Si", 0.0019, 0.4978, 0.5805], ["Si", 0.1716, 0.8351, 0.5796], ["Si", 0.997, 0.9982, 0.5805], ["Si", 0.1698, 0.3335, 0.5815], ["Si", 0.3352, 0.6654, 0.582], ["Si", 0.3349, 0.1626, 0.5816], ["Si", 0.5034, 0.4992, 0.5819], ["Si", 0.668, 0.8326, 0.579], ["Si", 0.5004, 0.9983, 0.5802], ["Si", 0.6669, 0.3314, 0.5841], ["Si", 0.8455, 0.672, 0.5831], ["Si", 0.8332, 0.1632, 0.5805], ["C", 0.1682, 0.6656, 0.568], ["C", 0.3364, 0.0002, 0.5662], ["C", 0.1679, 0.1651, 0.569], ["C", 0.3355, 0.4993, 0.568], ["C", 0.5009, 0.8321, 0.5676], ["C", 0.5016, 0.3311, 0.5692], ["C", 0.6733, 0.667, 0.5688], ["C", 0.8332, 0.999, 0.5661], ["C", 0.6682, 0.1674, 0.5688], ["C", 0.8334, 0.4992, 0.5696], ["C", 0.0045, 0.8358, 0.5676], ["C", 0.0011, 0.3306, 0.568], ["Si", 0.1672, 0.6664, 0.5279], ["Si", 0.3339, 0.0003, 0.5272], ["Si", 0.1671, 0.1663, 0.5283], ["Si", 0.3335, 0.4999, 0.5282], ["Si", 0.4997, 0.8329, 0.5277], ["Si", 0.5003, 0.3326, 0.5286], ["Si", 0.6684, 0.6665, 0.5283], ["Si", 0.8332, 0.9999, 0.527], ["Si", 0.6668, 0.1672, 0.5283], ["Si", 0.8324, 0.4997, 0.5287], ["Si", 0.0004, 0.8337, 0.5278], ["Si", 0.0002, 0.3326, 0.5279], ["C", 0.1667, 0.5, 0.5146], ["C", 0.3333, 0.8333, 0.5146], ["C", 0.1667, 1.0, 0.5146], ["C", 0.3333, 0.3333, 0.5146], ["C", 0.5, 0.6667, 0.5146], ["C", 0.5, 0.1667, 0.5146], ["C", 0.6667, 0.5, 0.5146], ["C", 0.8333, 0.8333, 0.5146], ["C", 0.6667, 1.0, 0.5146], ["C", 0.8333, 0.3333, 0.5146], ["C", 0.0, 0.6667, 0.5146], ["C", 0.0, 0.1667, 0.5146], ["Si", 0.1667, 0.5, 0.4744], ["Si", 0.3333, 0.8333, 0.4744], ["Si", 0.1667, 1.0, 0.4744], ["Si", 0.3333, 0.3333, 0.4744], ["Si", 0.5, 0.6667, 0.4744], ["Si", 0.5, 0.1667, 0.4744], ["Si", 0.6667, 0.5, 0.4744], ["Si", 0.8333, 0.8333, 0.4744], ["Si", 0.6667, 1.0, 0.4744], ["Si", 0.8333, 0.3333, 0.4744], ["Si", 0.0, 0.6667, 0.4744], ["Si", 0.0, 0.1667, 0.4744], ["C", 0.1667, 0.6667, 0.461], ["C", 0.3333, 0.0, 0.461], ["C", 0.1667, 0.1667, 0.461], ["C", 0.3333, 0.5, 0.461], ["C", 0.5, 0.8333, 0.461], ["C", 0.5, 0.3333, 0.461], ["C", 0.6667, 0.6667, 0.461], ["C", 0.8333, 0.0, 0.461], ["C", 0.6667, 0.1667, 0.461], ["C", 0.8333, 0.5, 0.461], ["C", 0.0, 0.8333, 0.461], ["C", 0.0, 0.3333, 0.461], ["Si", 0.1667, 0.6667, 0.421], ["Si", 0.3333, 0.0, 0.421], ["Si", 0.1667, 0.1667, 0.421], ["Si", 0.3333, 0.5, 0.421], ["Si", 0.5, 0.8333, 0.421], ["Si", 0.5, 0.3333, 0.421], ["Si", 0.6667, 0.6667, 0.421], ["Si", 0.8333, 0.0, 0.421], ["Si", 0.6667, 0.1667, 0.421], ["Si", 0.8333, 0.5, 0.421], ["Si", 0.0, 0.8333, 0.421], ["Si", 0.0, 0.3333, 0.421], ["C", 1.0, 0.5, 0.4078], ["C", 0.1667, 0.8333, 0.4078], ["C", 0.0, 0.0, 0.4078], ["C", 0.1667, 0.3333, 0.4078], ["C", 0.3333, 0.6667, 0.4078], ["C", 0.3333, 0.1667, 0.4078], ["C", 0.5, 0.5, 0.4078], ["C", 0.6667, 0.8333, 0.4078], ["C", 0.5, 1.0, 0.4078], ["C", 0.6667, 0.3333, 0.4078], ["C", 0.8333, 0.6667, 0.4078], ["C", 0.8333, 0.1667, 0.4078], ["Si", 1.0, 0.5, 0.3676], ["Si", 0.1667, 0.8333, 0.3676], ["Si", 0.0, 0.0, 0.3676], ["Si", 0.1667, 0.3333, 0.3676], ["Si", 0.3333, 0.6667, 0.3676], ["Si", 0.3333, 0.1667, 0.3676], ["Si", 0.5, 0.5, 0.3676], ["Si", 0.6667, 0.8333, 0.3676], ["Si", 0.5, 1.0, 0.3676], ["Si", 0.6667, 0.3333, 0.3676], ["Si", 0.8333, 0.6667, 0.3676], ["Si", 0.8333, 0.1667, 0.3676], ["C", 0.1667, 0.6667, 0.3542], ["C", 0.3333, 0.0, 0.3542], ["C", 0.1667, 0.1667, 0.3542], ["C", 0.3333, 0.5, 0.3542], ["C", 0.5, 0.8333, 0.3542], ["C", 0.5, 0.3333, 0.3542], ["C", 0.6667, 0.6667, 0.3542], ["C", 0.8333, 0.0, 0.3542], ["C", 0.6667, 0.1667, 0.3542], ["C", 0.8333, 0.5, 0.3542], ["C", 0.0, 0.8333, 0.3542], ["C", 0.0, 0.3333, 0.3542], ["H", 0.1667, 0.6667, 0.3315], ["H", 0.3333, 0.0, 0.3315], ["H", 0.1667, 0.1667, 0.3315], ["H", 0.3333, 0.5, 0.3315], ["H", 0.5, 0.8333, 0.3315], ["H", 0.5, 0.3333, 0.3315], ["H", 0.6667, 0.6667, 0.3315], ["H", 0.8333, 0.0, 0.3315], ["H", 0.6667, 0.1667, 0.3315], ["H", 0.8333, 0.5, 0.3315], ["H", 0.0, 0.8333, 0.3315], ["H", 0.0, 0.3333, 0.3315], ["Si", 0.9987, 0.5034, 0.9988], ["Si", 0.1694, 0.8401, 0.9983], ["Si", 0.0013, 0.0013, 0.9997], ["Si", 0.1615, 0.3293, 0.0008], ["Si", 0.3284, 0.6662, 0.001], ["Si", 0.3281, 0.1641, 0.0014], ["Si", 0.4956, 0.4979, 0.0006], ["Si", 0.6582, 0.8275, 0.0005], ["Si", 0.4916, 0.0001, 0.9987], ["Si", 0.6736, 0.3422, 0.9973], ["Si", 0.8327, 0.6675, 0.9984], ["Si", 0.83, 0.1669, 0.0061], ["C", 0.1651, 0.6699, 0.0126], ["C", 0.3319, 0.0017, 0.0146], ["C", 0.164, 0.1666, 0.0145], ["C", 0.3285, 0.4977, 0.0136], ["C", 0.4967, 0.8359, 0.0133], ["C", 0.4995, 0.3331, 0.0117], ["C", 0.6638, 0.6648, 0.0133], ["C", 0.8293, 0.9973, 0.0121], ["C", 0.6628, 0.1673, 0.0116], ["C", 0.8342, 0.5032, 0.0136], ["C", 0.9996, 0.835, 0.0122], ["C", 0.9974, 0.334, 0.0134], ["Si", 0.1661, 0.668, 0.0528], ["Si", 0.3327, 0.9995, 0.0536], ["Si", 0.1666, 0.1663, 0.0538], ["Si", 0.3325, 0.4991, 0.0535], ["Si", 0.4988, 0.8339, 0.0532], ["Si", 0.5007, 0.334, 0.0527], ["Si", 0.666, 0.6655, 0.0532], ["Si", 0.8325, 0.9989, 0.0537], ["Si", 0.6655, 0.1669, 0.0534], ["Si", 0.8336, 0.5011, 0.0529], ["Si", 0.0007, 0.8334, 0.0526], ["Si", 0.9997, 0.334, 0.054], ["C", 0.1667, 0.5, 0.0666], ["C", 0.3333, 0.8333, 0.0666], ["C", 0.1667, 1.0, 0.0666], ["C", 0.3333, 0.3333, 0.0666], ["C", 0.5, 0.6667, 0.0666], ["C", 0.5, 0.1667, 0.0666], ["C", 0.6667, 0.5, 0.0666], ["C", 0.8333, 0.8333, 0.0666], ["C", 0.6667, 1.0, 0.0666], ["C", 0.8333, 0.3333, 0.0666], ["C", 0.0, 0.6667, 0.0666], ["C", 0.0, 0.1667, 0.0666], ["Si", 0.1667, 0.5, 0.1068], ["Si", 0.3333, 0.8333, 0.1068], ["Si", 0.1667, 1.0, 0.1068], ["Si", 0.3333, 0.3333, 0.1068], ["Si", 0.5, 0.6667, 0.1068], ["Si", 0.5, 0.1667, 0.1068], ["Si", 0.6667, 0.5, 0.1068], ["Si", 0.8333, 0.8333, 0.1068], ["Si", 0.6667, 1.0, 0.1068], ["Si", 0.8333, 0.3333, 0.1068], ["Si", 0.0, 0.6667, 0.1068], ["Si", 0.0, 0.1667, 0.1068], ["C", 0.1667, 0.6667, 0.1202], ["C", 0.3333, 0.0, 0.1202], ["C", 0.1667, 0.1667, 0.1202], ["C", 0.3333, 0.5, 0.1202], ["C", 0.5, 0.8333, 0.1202], ["C", 0.5, 0.3333, 0.1202], ["C", 0.6667, 0.6667, 0.1202], ["C", 0.8333, 0.0, 0.1202], ["C", 0.6667, 0.1667, 0.1202], ["C", 0.8333, 0.5, 0.1202], ["C", 0.0, 0.8333, 0.1202], ["C", 0.0, 0.3333, 0.1202], ["Si", 0.1667, 0.6667, 0.1602], ["Si", 0.3333, 0.0, 0.1602], ["Si", 0.1667, 0.1667, 0.1602], ["Si", 0.3333, 0.5, 0.1602], ["Si", 0.5, 0.8333, 0.1602], ["Si", 0.5, 0.3333, 0.1602], ["Si", 0.6667, 0.6667, 0.1602], ["Si", 0.8333, 0.0, 0.1602], ["Si", 0.6667, 0.1667, 0.1602], ["Si", 0.8333, 0.5, 0.1602], ["Si", 0.0, 0.8333, 0.1602], ["Si", 0.0, 0.3333, 0.1602], ["C", 1.0, 0.5, 0.1734], ["C", 0.1667, 0.8333, 0.1734], ["C", 0.0, 0.0, 0.1734], ["C", 0.1667, 0.3333, 0.1734], ["C", 0.3333, 0.6667, 0.1734], ["C", 0.3333, 0.1667, 0.1734], ["C", 0.5, 0.5, 0.1734], ["C", 0.6667, 0.8333, 0.1734], ["C", 0.5, 1.0, 0.1734], ["C", 0.6667, 0.3333, 0.1734], ["C", 0.8333, 0.6667, 0.1734], ["C", 0.8333, 0.1667, 0.1734], ["Si", 1.0, 0.5, 0.2136], ["Si", 0.1667, 0.8333, 0.2136], ["Si", 0.0, 0.0, 0.2136], ["Si", 0.1667, 0.3333, 0.2136], ["Si", 0.3333, 0.6667, 0.2136], ["Si", 0.3333, 0.1667, 0.2136], ["Si", 0.5, 0.5, 0.2136], ["Si", 0.6667, 0.8333, 0.2136], ["Si", 0.5, 1.0, 0.2136], ["Si", 0.6667, 0.3333, 0.2136], ["Si", 0.8333, 0.6667, 0.2136], ["Si", 0.8333, 0.1667, 0.2136], ["C", 0.1667, 0.6667, 0.227], ["C", 0.3333, 0.0, 0.227], ["C", 0.1667, 0.1667, 0.227], ["C", 0.3333, 0.5, 0.227], ["C", 0.5, 0.8333, 0.227], ["C", 0.5, 0.3333, 0.227], ["C", 0.6667, 0.6667, 0.227], ["C", 0.8333, 0.0, 0.227], ["C", 0.6667, 0.1667, 0.227], ["C", 0.8333, 0.5, 0.227], ["C", 0.0, 0.8333, 0.227], ["C", 0.0, 0.3333, 0.227], ["H", 0.1667, 0.6667, 0.2497], ["H", 0.3333, 0.0, 0.2497], ["H", 0.1667, 0.1667, 0.2497], ["H", 0.3333, 0.5, 0.2497], ["H", 0.5, 0.8333, 0.2497], ["H", 0.5, 0.3333, 0.2497], ["H", 0.6667, 0.6667, 0.2497], ["H", 0.8333, 0.0, 0.2497], ["H", 0.6667, 0.1667, 0.2497], ["H", 0.8333, 0.5, 0.2497], ["H", 0.0, 0.8333, 0.2497], ["H", 0.0, 0.3333, 0.2497], ["O", 0.7897, 0.0627, 0.8099], ["Si", 0.0128, 0.5054, 0.648], ["O", 0.5069, 0.7566, 0.87], ["O", 0.6546, 0.4913, 0.8496], ["O", 0.4075, 0.4006, 0.7173], ["O", 0.4753, 0.1995, 0.9315], ["O", 0.7365, 0.4475, 0.7627], ["Si", 0.5899, 0.2306, 0.9061], ["Si", 0.0544, 0.5443, 0.8838], ["O", 0.8491, 0.1001, 0.8804], ["Si", 0.1932, 0.0445, 0.8252], ["O", 0.4788, 0.507, 0.9644], ["Si", 0.7771, 0.0739, 0.9115], ["O", 0.7863, 0.9615, 0.6616], ["Si", 0.1535, 0.329, 0.6497], ["O", 0.9948, 0.4544, 0.7471], ["Si", 0.9014, 0.2539, 0.8652], ["O", 0.9866, 0.3721, 0.8901], ["Si", 0.2128, 0.9667, 0.683], ["Si", 0.6893, 0.6889, 0.7411], ["Si", 0.3495, 0.7413, 0.8657], ["O", 0.1301, 0.2721, 0.7113], ["O", 0.0031, 0.4879, 0.6144], ["Si", 0.6164, 0.4946, 0.8823], ["O", 0.6214, 0.1773, 0.6707], ["Si", 0.6398, 0.0348, 0.7934], ["O", 0.3407, 0.6697, 0.6164], ["O", 0.0255, 0.172, 0.6592], ["O", 0.8293, 0.7773, 0.7604], ["O", 0.3471, 0.8882, 0.8698], ["O", 0.6872, 0.4097, 0.9023], ["O", 0.6949, 0.3572, 0.9638], ["In", 0.0178, 0.8939, 0.7376], ["O", 0.6302, 0.7986, 0.9662], ["O", 0.5874, 0.9934, 0.7149], ["O", 0.2195, 0.0438, 0.8596], ["In", 0.8648, 0.529, 0.9399], ["O", 0.0128, 0.6914, 0.7513], ["Si", 0.3095, 0.2041, 0.773], ["O", 0.1976, 0.8728, 0.9644], ["O", 0.3353, 0.1353, 0.6163], ["O", 0.2968, 0.5656, 0.7377], ["O", 0.9869, 0.6134, 0.9042], ["O", 0.0164, 0.2683, 0.8406], ["O", 0.6684, 0.1909, 0.7811], ["O", 0.3379, 0.9743, 0.662], ["O", 0.6873, 0.6671, 0.8913], ["O", 0.6765, 0.8463, 0.6147], ["Si", 0.3237, 0.0174, 0.8814], ["Si", 0.0504, 0.1632, 0.9458], ["In", 0.8046, 0.4537, 0.8339], ["O", 0.95, 0.9857, 0.7063], ["O", 0.8247, 0.1357, 0.6153], ["O", 0.4616, 0.2277, 0.7597], ["Si", 0.6704, 0.9485, 0.7391], ["O", 0.5116, 0.5037, 0.6156], ["In", 0.1986, 0.6877, 0.7378], ["O", 0.6782, 0.2583, 0.7249], ["O", 0.8258, 0.6941, 0.6684], ["O", 0.5572, 0.6363, 0.6767], ["O", 0.4496, 0.4137, 0.8915], ["O", 0.8925, 0.1414, 0.9373], ["O", 0.3015, 0.7047, 0.8319], ["O", 0.1924, 0.8538, 0.6142], ["O", 0.2996, 0.3513, 0.7678], ["Si", 0.6292, 0.2753, 0.7564], ["O", 0.4868, 0.9635, 0.8122], ["O", 0.1248, 0.4584, 0.66], ["Si", 0.5942, 0.7463, 0.8972], ["O", 0.8889, 0.6953, 0.6172], ["O", 0.0063, 0.0207, 0.9655], ["O", 0.1711, 0.332, 0.6159], ["O", 0.2739, 0.9749, 0.9146], ["In", 0.1177, 0.5071, 0.8104], ["O", 0.543, 0.5831, 0.7589], ["Si", 0.4837, 0.6617, 0.9537], ["O", 0.4806, 0.9941, 0.615], ["Si", 0.275, 0.2856, 0.6978], ["O", 0.0217, 0.5513, 0.8496], ["O", 0.9611, 0.9867, 0.6148], ["O", 0.042, 0.2905, 0.7899], ["Si", 0.6846, 0.3316, 0.6536], ["O", 0.1447, 0.3083, 0.9663], ["O", 0.2666, 0.1293, 0.6948], ["In", 0.4914, 0.6524, 0.639], ["O", 0.2304, 0.6156, 0.8853], ["O", 0.0748, 0.9115, 0.6611], ["O", 0.6835, 0.9003, 0.9128], ["O", 0.6833, 0.155, 0.9135], ["O", 0.8252, 0.0753, 0.7501], ["O", 0.8317, 0.6696, 0.9645], ["Si", 0.3173, 0.8372, 0.8088], ["O", 0.4851, 0.1595, 0.879], ["Si", 0.3859, 0.4832, 0.7447], ["Si", 0.3365, 0.0225, 0.9478], ["O", 0.1807, 0.8625, 0.7112], ["O", 0.2978, 0.3553, 0.6659], ["O", 0.6632, 0.3218, 0.6192], ["O", 0.8546, 0.4036, 0.6609], ["O", 0.4701, 0.0065, 0.9642], ["O", 0.6548, 0.8045, 0.7257], ["O", 0.3436, 0.6614, 0.9665], ["O", 0.3078, 0.1455, 0.9667], ["Si", 0.6813, 0.1517, 0.7004], ["O", 0.1694, 0.0672, 0.7605], ["O", 0.5791, 0.9115, 0.7688], ["O", 0.042, 0.0522, 0.819], ["O", 0.7703, 0.2649, 0.8513], ["O", 0.9347, 0.5158, 0.7978], ["O", 0.2498, 0.7188, 0.7831], ["Si", 0.9654, 0.7483, 0.6489], ["O", 0.316, 0.1826, 0.8077], ["O", 0.7088, 0.5947, 0.7161], ["O", 0.0065, 0.5008, 0.9652], ["O", 0.8456, 0.1746, 0.697], ["O", 0.0565, 0.6671, 0.6571], ["O", 0.156, 0.1909, 0.9199], ["In", 0.0076, 0.2662, 0.7438], ["Si", 0.9683, 0.1548, 0.8132], ["Si", 0.9123, 0.0734, 0.6842], ["O", 0.6206, 0.4226, 0.6692], ["Si", 0.3375, 0.9908, 0.6281], ["O", 0.4701, 0.6485, 0.9204], ["Si", 0.6717, 0.5833, 0.6824], ["Si", 0.9117, 0.5285, 0.7633], ["O", 0.2095, 0.9031, 0.8147], ["Si", 0.8223, 0.9925, 0.6285], ["In", 0.3672, 0.3227, 0.9297]]}, "definitions": "The barrier for holes is the channel's valence edge less the insulator's, and that for electrons is the insulator's conduction edge less the channel's. By our own rule, the glass's valence edge passes over one filled level for every 20 anions, which in oxides usually puts it 0.2 to 0.7 eV under the highest, and with nitrogen can put it further. Its conduction edge passes over up to as many empty levels that are spread over fewer than ten atoms.", "run_times": ["r²SCAN and HSE06 on the channel's crystal (8 atoms): 8 s on 16 vCPUs (Intel Xeon).", "melt, quench and vibrations of the glass with PET-MAD, 6 runs (116 atoms): 4,463 to 4,695 s each on 4 vCPUs (AMD EPYC).", "r²SCAN relaxation of the glass in the DFT code, 6 runs (116 atoms): 132 to 743 s each on 16 vCPUs (AMD EPYC, Intel Xeon).", "levels of the glass in the DFT code, once with HSE06 and twice with dielectric-dependent PBE0, 6 runs (116 atoms): 223 to 407 s each on 16 vCPUs (AMD EPYC).", "melt and quench of the insulator on the channel with PET-MAD, 10 runs (296 atoms): 887 to 1,722 s each on 16 vCPUs (AMD EPYC, Intel Xeon).", "r²SCAN relaxation of the stack in the DFT code, 10 runs (392 atoms): 212 to 530 s each on 16 vCPUs (AMD EPYC, Intel Xeon)."]}